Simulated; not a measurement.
{"formula": "C5H12ClNO2", "space_group": "P2_1", "property": "lattice thermal conductivity", "of": {"temperature_K": 600}, "method": {"name": "the phonons' Boltzmann equation with three-phonon, four-phonon and isotope scattering, and wave-like tunnelling between branches, on forces from r²SCAN+rVV10", "program": "The DFT code, phono3py 4.13 and FourPhonon 1.3, with our own scripts for the force constants", "known_error": "In our tests near 300 K, some in PBEsol, crystals that were too anharmonic for this method or had imaginary modes came out at 0.3 to 4 times the measured value."}, "notes": ["An element's sites are numbered in the order in which the structure lists them.", "Wavevectors q are in the reciprocal axes of the conventional cell.", "The remaining notes are on the crystal's structure and ground state.", "In a crystal of molecules, the gap in r²SCAN+rVV10 was typically 35 to 45% narrower than by G₀W₀ in our tests."], "caution": "Some of these results are doubtful; see the notes after them.", "values": {"conductivity_W_per_m_K": null}, "structure": {"cell": {"a": 5.396, "b": 7.031, "c": 9.708, "beta": 92.97}, "sites": [["C", "2a", 0.0794, 0, 0.3307], ["C", "2a", 0.0912, 0.7466, 0.083], ["C", "2a", 0.2912, 0.8636, 0.3109], ["C", "2a", 0.3291, 0.8158, 0.1586], ["C", "2a", 0.4425, 0.9828, 0.084], ["H", "2a", -0.0167, 0.1176, 0.8719], ["H", "2a", 0.0152, 0.7586, 0.6971], ["H", "2a", 0.0534, 0.3556, 0.9171], ["H", "2a", 0.0649, 0.6327, 0.3663], ["H", "2a", 0.1269, 0.7166, -0.0244], ["H", "2a", 0.2469, 0.7218, 0.4942], ["H", "2a", 0.3088, 0.0973, 0.0654], ["H", "2a", 0.3742, 0.5871, 0.3742], ["H", "2a", 0.4628, 0.9245, 0.356], ["H", "2a", 0.5033, 0.9346, -0.0158], ["H", "2a", 0.3991, 0.5415, 0.8558], ["H", "2a", 0.4657, 0.7004, 0.1626], ["O", "2a", 0.1318, 0.1739, 0.2908], ["O", "2a", 0.1169, 0.451, 0.624], ["N", "2a", 0.2394, 0.6885, 0.3905], ["Cl", "2a", 0.2803, 0.9441, 0.6648]], "relaxed_in": "r²SCAN+rVV10", "starting_structure": "a measured one from the Crystallography Open Database"}, "ground_state": {"method": "r²SCAN+rVV10", "program": "dft", "energy_above_hull_meV_per_atom": 97, "magnetic_order": "none"}, "notes_on_the_results": {"notes": ["The conductivity isn't settled, since the calculation gives its phonons a mean width of 59.3% of their frequencies, counting none as over 100%, which is too wide for the method, whose limit is 8%. That width may be the method's error, since the crystal has stiff bonds, with phonons up to 3273 cm⁻¹, and where such bonds swing, as in a molecular ion, this method can overstate four-phonon scattering. Without four-phonon scattering, whose calculated rates are unsure once they are so high, the mean width would be 7.8%. The fitted force constants give no imaginary phonon.", "Much of the heat would pass by tunnelling between modes, which this method overestimates in a crystal of weakly bound layers, chains or molecules. The solution itself came to 5.77 W/(m K), as a mean over directions. That and the figures below may be far off, and count as no values. In our tests, crystals that were too anharmonic mostly came out at 0.4 to 0.9 times their measured conductivities, but CuI at 4 times. The force constants were fitted to the forces in 142 randomly displaced supercells, with Born charges found by perturbation theory with r²SCAN.", "By direction, the solution came to 6.41 W/(m K) along a, 6.04 along b and 4.86 along c. The lowest isn't settled, since much of it is tunnelling between modes, which this method overestimates across weakly bound layers or chains. The middle principal value, 6.04, may be too high, since 100% of it is tunnelling between modes, which this method overestimates across weakly bound chains or molecules.", "The heat capacity is 2.71 MJ/(m³ K). In displacements as large as classical thermal motion's, the cubic forces are 19% of the harmonic ones. The strongest bonds set that figure, which says little of a loosely held atom. Over all the modes, most of which carry little heat, the phonons' widths are on average 59.3% of their frequencies, and would be 7.8% without four-phonon scattering. Four-phonon collisions make 77% of the scattering of those that carry the heat.", "Half of the heat is carried by phonons below 37 cm⁻¹, and nine tenths below 890, in a spectrum that reaches 3273 and whose widest gap runs from 1746 to 3009. Half is carried by free paths of over 0.17 nm, in modes that hold 0.49% of the heat capacity. Half is carried by phonons that are faster than 1.6 km/s, and half by those that live longer than 0.17 ps. These medians follow whichever modes still carry the heat, so more scattering can raise them.", "By frequency, in steps of 200 cm⁻¹ from zero, the shares of the heat are 80, 4, 2, 2, 3, 1 and 6%, with 3% above 1400. By branch, counted from the lowest at each wavevector, the first 6 carry 10, 46, 3, 4, 2 and 3%, and the other 120 together 33%.", "These are the 8 modes with the largest shares of the heat on this mesh of 105 wavevectors, each with its number of equivalent wavevectors, its frequency, speed and lifetime, and their joint share: branch 2 at q = (1/7, 0, 0), ×2, 24 cm⁻¹, 2.4 km/s, 0.65 ps, 16.3%; branch 2 at q = (1/7, 1/5, −1/3), ×4, 33 cm⁻¹, 2.0 km/s, 0.41 ps, 13.7%; branch 2 at q = (1/7, 1/5, 0), ×4, 29 cm⁻¹, 1.9 km/s, 0.24 ps, 7.4%; branch 1 at q = (1/7, 2/5, 0), ×4, 39 cm⁻¹, 1.6 km/s, 0.22 ps, 3.7%; branch 2 at q = (0, 1/5, 0), ×2, 26 cm⁻¹, 2.5 km/s, 0.07 ps, 2.2%; branch 6 at q = (0, 1/5, 1/3), ×4, 65 cm⁻¹, 1.7 km/s, 0.08 ps, 2.2%; branch 1 at q = (1/7, 1/5, 0), ×4, 21 cm⁻¹, 1.7 km/s, 0.08 ps, 1.8%; branch 2 at q = (1/7, 0, 1/3), ×2, 35 cm⁻¹, 2.1 km/s, 0.09 ps, 1.8%. The modes nearest Γ also stand for the longer waves that the mesh misses, so their shares, and those of the lowest frequencies, depend on the mesh. The four-phonon rates are sampled at random, so the lifetime and share of a mode that is scattered mostly that way can be far off.", "It would be 2% higher without four-phonon scattering, the same with one isotope of each element, and the same by relaxation times. Tunnelling between modes gives 100% of it, or 5.8 W/(m K), which is left out of the shares of the heat above. In grains of 100 nm, whose walls scatter every phonon, it is 5.77 W/(m K), or 100% as much. That includes 5.8 W/(m K) of tunnelling, which was calculated again with the walls' scattering added to the modes' widths. Of the heat in those grains, tunnelling aside, half is carried below 37 cm⁻¹ and nine tenths below 890, and the lowest three branches carry 58%. Tunnelling isn't calculated again for the mean values without four-phonon scattering and with one isotope of each element, but is held at 5.8 W/(m K).", "By the fitted force constants, the lowest optical mode at Γ is 43 cm⁻¹, with 53% of its kinetic energy on O (49% on O1), 25% on C and 11% on Cl; and the lowest mode of the waves that double the cell, at q = (0, 0, 1/2), is 25 cm⁻¹, with 40% of its kinetic energy on O (34% on O1), 32% on C and 14% on Cl. Under 40 cm⁻¹ the fit can be off by tens of cm⁻¹, and can hide a weak instability. A mode can be low because its atoms are heavy, so these shares needn't show which atom is held most loosely.", "At 600 K its phonons are strongly damped. Heat then also shifts their frequencies, which is left out, and can change the value by a third or more. The widths and the four-phonon share may be too high, and the conductivity too low, since the crystal has stiff bonds, with phonons up to 3273 cm⁻¹, and where such bonds swing, as in a molecular ion, this method can overstate four-phonon scattering. Hydrogen's zero-point motion is large, and its effect on the force constants is left out. In our test, r²SCAN gave LiH 1.5 times its measured conductivity, and NaH 3 times a pressed pellet's.", "In its harmonic spectrum, by frozen waves, a mode at Γ or on the zone's boundary is too soft, beside the calculation's noise, to be sure of its frequency or that it's real.", "The remaining notes are on the crystal's structure and ground state.", "Its volume ends 8% smaller and its cell's c ends 7% shorter than in the measured structure from which it began. The calculation leaves out thermal and zero-point expansion."]}, "run_times": {"this_property": ["Drawing of randomly displaced supercells: 9 s on 4 vCPUs (AMD EPYC).", "r²SCAN+rVV10 single point, 146 runs: from 4 s (126 atoms, 4 k-points) to 50 s (210 atoms, 4 k-points) on 16 vCPUs, summing to 32 min.", "r²SCAN DFPT permittivity and Born charges with their ground state (42 atoms, 30 k-points, further k-points of its own for the field's response): 16 s on 16 vCPUs (Intel Xeon).", "phono3py and FourPhonon, phonon Boltzmann transport with three-phonon scattering and randomly sampled four-phonon processes, after a fit of force constants to given forces (42 atoms, 105 three-phonon q-points): 57 min on 16 vCPUs (AMD EPYC).", "Together these used 24 vCPU-hours."]}}